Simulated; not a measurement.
{"formula": "C9H8OS", "space_group": "P2_12_12_1", "property": "electric field gradients and quadrupole couplings", "method": {"name": "r²SCAN+rVV10", "program": "dft", "known_error": "In our tests on 74 crystals, 83 quadrupole couplings of various elements lay typically 10% from the measured ones, and within 25% four times in five, though small ones can be far off."}, "notes": ["The gradients are for atoms at rest. Vzz is the tensor's principal value of largest size. A coupling is the size of eQVzz/h, for the isotope's tabulated quadrupole moment Q (Stone, IAEA, INDC(NDS)-0833, 2021). A site's number counts its element's sites in the structure's order.", "Our tests had no ²H. Where water or a CH₃, NH₃ or NH₄ group turns, a measured coupling is an average, and can be far smaller.", "The remaining notes are on the crystal's structure and ground state.", "In a crystal of molecules, the gap in r²SCAN+rVV10 was typically 35 to 45% narrower than by G₀W₀ in our tests."], "caution": "Some of these results are doubtful; see the notes after them.", "values": {"sites": {"C1": {"Vzz_1e21_V_per_m2": 2.85, "asymmetry": 0.15}, "C2": {"Vzz_1e21_V_per_m2": 2.77, "asymmetry": 0.1}, "C3": {"Vzz_1e21_V_per_m2": -2.28, "asymmetry": 0.65}, "C4": {"Vzz_1e21_V_per_m2": 2.05, "asymmetry": 0.94}, "C5": {"Vzz_1e21_V_per_m2": 3.1, "asymmetry": 0.21}, "C6": {"Vzz_1e21_V_per_m2": -2.48, "asymmetry": 0.08}, "C7": {"Vzz_1e21_V_per_m2": 2.27, "asymmetry": 0.1}, "C8": {"Vzz_1e21_V_per_m2": 3.05, "asymmetry": 0.2}, "C9": {"Vzz_1e21_V_per_m2": -2.78, "asymmetry": 0.08}, "H1": {"Vzz_1e21_V_per_m2": 2.73, "asymmetry": 0.07, "isotope": "2H", "quadrupole_coupling_size_MHz": 0.189, "highest_NQR_line_MHz": 0.145}, "H2": {"Vzz_1e21_V_per_m2": 2.79, "asymmetry": 0.05, "isotope": "2H", "quadrupole_coupling_size_MHz": 0.193, "highest_NQR_line_MHz": 0.147}, "H3": {"Vzz_1e21_V_per_m2": 2.74, "asymmetry": 0.03, "isotope": "2H", "quadrupole_coupling_size_MHz": 0.189, "highest_NQR_line_MHz": 0.143}, "H4": {"Vzz_1e21_V_per_m2": 2.86, "asymmetry": 0.06, "isotope": "2H", "quadrupole_coupling_size_MHz": 0.198, "highest_NQR_line_MHz": 0.151}, "H5": {"Vzz_1e21_V_per_m2": 2.77, "asymmetry": 0.03, "isotope": "2H", "quadrupole_coupling_size_MHz": 0.191, "highest_NQR_line_MHz": 0.145}, "H6": {"Vzz_1e21_V_per_m2": 2.84, "asymmetry": 0.07, "isotope": "2H", "quadrupole_coupling_size_MHz": 0.196, "highest_NQR_line_MHz": 0.15}, "H7": {"Vzz_1e21_V_per_m2": 2.73, "asymmetry": 0.05, "isotope": "2H", "quadrupole_coupling_size_MHz": 0.189, "highest_NQR_line_MHz": 0.144}, "H8": {"Vzz_1e21_V_per_m2": 2.83, "asymmetry": 0.02, "isotope": "2H", "quadrupole_coupling_size_MHz": 0.196, "highest_NQR_line_MHz": 0.148}, "O": {"Vzz_1e21_V_per_m2": 16.4, "asymmetry": 0.25, "Vzz_axis": "towards a neighbouring S", "isotope": "17O", "quadrupole_coupling_size_MHz": 10.1, "highest_NQR_line_MHz": 3.0}, "S": {"Vzz_1e21_V_per_m2": -18.9, "asymmetry": 0.27, "isotope": "33S", "quadrupole_coupling_size_MHz": 31.8, "highest_NQR_line_MHz": 16.1}}}, "structure": {"cell": {"a": 5.624, "b": 10.84, "c": 13.028}, "sites": [["C", "4a", 0.0468, 0.2466, 0.0955], ["C", "4a", 0.0658, 0.1214, 0.0769], ["C", "4a", 0.1127, 0.5426, 0.3887], ["C", "4a", 0.1496, 0.793, 0.3502], ["C", "4a", 0.1737, 0.2881, 0.8151], ["C", "4a", 0.1679, 0.9218, 0.3326], ["C", "4a", 0.1717, 0.376, 0.5393], ["C", "4a", 0.1928, 0.4137, 0.8342], ["C", "4a", 0.1792, 0.0322, 0.3209], ["H", "4a", 0.0239, 0.2515, 0.7724], ["H", "4a", 0.0604, 0.4782, 0.806], ["H", "4a", 0.0652, 0.4405, 0.5841], ["H", "4a", 0.1843, 0.3092, 0.0693], ["H", "4a", 0.1408, 0.5983, 0.0411], ["H", "4a", 0.2195, 0.0849, 0.0368], ["H", "4a", 0.1431, 0.2824, 0.5674], ["H", "4a", 0.1908, 0.1307, 0.3129], ["O", "4a", 0.2358, 0.6844, 0.8472], ["S", "4a", 0.0747, 0.3804, 0.4077]], "relaxed_in": "r²SCAN+rVV10", "starting_structure": "a measured one from the Crystallography Open Database"}, "ground_state": {"method": "r²SCAN+rVV10", "program": "dft", "energy_above_hull_meV_per_atom": 310, "magnetic_order": "none"}, "notes_on_the_results": {"notes": ["By Löwdin's projections, O's p orbital along the axis of Vzz holds 1.37 electrons, and the two across it 1.81 each on average. These counts move charge from anions to cations, so they compare only between sites with like neighbours, and to about 0.03 electron. In our tests such counts followed large changes of a gradient, but not always those of about 10%.", "Where the asymmetry is near 1, Vzz's sign and axis say little.", "The remaining notes are on the crystal's structure and ground state.", "Its volume ends 8% smaller than in the measured structure from which it began. The calculation leaves out thermal and zero-point expansion."]}, "run_times": {"this_property": ["r²SCAN+rVV10 single point with electric field gradients (76 atoms, 60 k-points): 48 s on 16 vCPUs (Intel Xeon).", "r²SCAN+rVV10 single point (76 atoms, 60 k-points): 54 s on 16 vCPUs (AMD EPYC).", "Together these used 27 vCPU-minutes."]}}